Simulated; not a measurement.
{"formula": "Cu4O(PO4)2", "space_group": "P-1", "property": "vacancy", "of": {"defect": "Cu vacancy", "site": ["Cu", "2i", 0.3876, 0.6076, 0.7601], "charge": 0}, "method": {"name": "r²SCAN supercell, relaxed in a fixed cell", "program": "dft", "known_error": "In 25 pure metals the vacancy's energy was 0.3 eV from the measured one on average and up to 1.1 eV off, and five vacancies other than O's in compounds with a gap were 0.2 to 1.1 eV too low; no alloy or metallic compound was checked, and of magnetic compounds only two oxides, whose O vacancies were 0.3 and 0.9 eV too high."}, "notes": ["It is in an antiferromagnetic supercell of 120 atoms that repeats every 10.1 Å.", "In the compound the chemical potential of Cu is at most its element's, and wherever it is lower, the vacancy costs less by as much.", "Only the neutral defect was calculated, though in a crystal with a gap a charged one may cost less.", "An element's sites are numbered in the order in which the structure lists them.", "The remaining notes are on the crystal's structure and ground state.", "r²SCAN can choose the wrong magnetic order, or give one to a crystal that really has none."], "caution": "Some of these results are doubtful; see the notes after them.", "structure": {"cell": {"a": 6.252, "b": 7.567, "c": 8.038, "alpha": 99.77, "beta": 112.16, "gamma": 97.9}, "sites": [["Cu", "2i", 0.0898, 0.3778, 0.2393], ["Cu", "2i", 0.1494, 0.8815, 0.5876], ["Cu", "2i", 0.3434, 0.8253, 0.0635], ["Cu", "2i", 0.3876, 0.6076, 0.7601], ["P", "2i", 0.1281, 0.239, 0.8481], ["P", "2i", 0.5003, 0.284, 0.5777], ["O", "2i", 0.0131, 0.0856, 0.6656], ["O", "2i", 0.0203, 0.7735, 0.0372], ["O", "2i", 0.1488, 0.4296, 0.8065], ["O", "2i", 0.2016, 0.776, 0.7971], ["O", "2i", 0.2476, 0.2925, 0.4628], ["O", "2i", 0.3488, 0.7199, 0.537], ["O", "2i", 0.3715, 0.2078, 0.9704], ["O", "2i", 0.383, 0.5312, 0.2641], ["O", "2i", 0.4914, 0.8756, 0.328]], "relaxed_in": "r²SCAN", "starting_structure": "a measured one from the Crystallography Open Database"}, "values": {"formation_energy_with_its_atom_put_in_its_element_eV": 3.03, "the_same_with_no_atom_moved_eV": 4.06, "element_as": "fcc Cu (space group Fm-3m)", "change_of_net_moment_muB": 1.1}, "ground_state": {"method": "r²SCAN", "program": "dft", "energy_above_hull_meV_per_atom": 11, "magnetic_order": "antiferromagnetic"}, "notes_on_the_results": {"notes": ["Of the sites that DFT relaxed, the cheapest is Cu4.", "Relaxing moves the nearest atoms: 5 O by 0.05 to 0.27 Å outwards.", "The crystal's gap in r²SCAN is 1.31 eV, and the vacancy leaves 3.0 empty states in it, about 0.7 eV above the valence band, and 1.0 empty states about 0.1 eV above the valence band. Further empty levels lie down to about 0.2 eV under the conduction band.", "Many real oxides, nitrides and halides trap a hole on one or two anions beside a cation's vacancy, and a functional without exact exchange tends to spread it. So such a vacancy's empty levels may lie much deeper in the gap, and nothing here shows that it is a shallow acceptor.", "A learned potential (PET-OMat) gave DFT its first guesses, and found no other low minimum by pushing the atoms around this vacancy. From the undistorted crystal, DFT reached the same energy. 12 further starting structures for DFT, on three of the sites, had a new bond between two of the vacancy's anions. Those gave no clearly lower form. Also relaxed: Cu4 from a starting structure with bonded anions, 0.10 eV higher (its largest move is Cu's 0.34 Å); Cu3 from its first guess, 0.27 eV higher (its largest move is Cu's 0.40 Å and its shortest new contact is Cu–O at 1.97 Å); Cu3 from a pushed guess, 0.31 eV higher (its largest move is O's 1.04 Å and its shortest new contact is Cu–O at 1.96 Å); Cu1 from its first guess, 0.31 eV higher; Cu3 from a starting structure with bonded anions, 0.34 eV higher; Cu1 from a starting structure with bonded anions, 0.38 eV higher; Cu2, 0.49 eV higher.", "The remaining notes are on the crystal's structure and ground state.", "Without a U, the gap in r²SCAN of a compound with moments on an open d shell can be several times too narrow."]}, "run_times": {"this_property": ["The learned potential PET-OMat, relaxations of a supercell with a vacancy (119 atoms, 4 defect positions): 8.7 min on 16 vCPUs (AMD EPYC).", "r²SCAN relaxation in a fixed cell, 21 runs (8 k-points, spin-polarised): from 4.0 min (119 atoms, 11 steps) to 23 min (119 atoms, 19 steps) on 16 vCPUs, summing to 2.8 h.", "r²SCAN single point, 34 runs (spin-polarised): from 19 s (60 atoms, 16 k-points) to 7.5 min (119 atoms, 18 k-points) on 16 vCPUs, summing to 1.7 h.", "Together these used 74 vCPU-hours.", "Its runs, timed or not, include those on the perfect crystal, but not any shared ones behind its element's energy."]}}